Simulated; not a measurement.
{"step": "CoH(PF3)4* → CoH(PF3)3* + PF3*", "face": "CoSi(100)", "about": "Part of a network of reactions for the thermal atomic layer deposition of CoSi on itself. The slab was cut from the crystal at rev-vdW-DF2's lattice (a = 4.419 Å), and is 7.5 Å thick, with its lowest 50% of atoms held and Co and Si outermost. In rev-vdW-DF2 it had the lowest surface energy, by only 1 to 3%, of 29 endings of 6 low-index faces that aren't polar, each in its smallest cell, at chemical potentials midway between those of the film's equilibria with its two neighbouring solids. In rev-vdW-DF2's tests of this slab with Cl, CO and an adatom, a finer k-mesh than the energies' moved an energy of adsorption by up to 0.008 eV (0.5%), a wider cell (where the site was the same) by 0.005 eV (0.3%), and more held layers by 0.01 eV (0.7%), where the percentages are of those energies' mean size. The clean slab has no moment in rev-vdW-DF2, but r²SCAN+rVV10 has a magnetic state that is 20 meV an atom lower, which isn't used.", "method": "Plane-wave PAW DFT in our DFT code. rev-vdW-DF2 made the structures and vibrations, from starts that learned potentials proposed, and r²SCAN+rVV10, optB88-vdW and RPBE are single points on those structures. optB88-vdW is close kin to rev-vdW-DF2, so their agreement shows little, and RPBE has no dispersion, so it binds large fragments too weakly. A star marks what is adsorbed. Each fragment is alone in its cell on a clean face, where a film that grows is crowded and rough. Energies are electronic, with no zero-point energy unless they say so. The slab is Co64Si64, with its lowest 64 atoms held, in a cell of 1.56 nm² by 27.5 Å, with a dipole correction. Its k-mesh is 2×2 shifted for structures and 2×2 shifted for energies, which are extrapolated from a Gaussian smearing of 0.2 eV. Each energy had a search for lower electronic states. rev-vdW-DF2's also tested for a magnet, and the other methods have spin only where it found one. Wavenumbers are with the slab held still, so by the reduced mass the stretch of a bond to one of its atoms is too low, by up to about half where that atom is much the lighter. Reactants and products are each at their lowest found, and apart, from runs that aren't among those timed here. For a metal complex that any cycle doses, a whole silane, H2, O2, O3 and N2O, that is only among the forms in which it lands from the gas. Free molecules and solids were relaxed in rev-vdW-DF2 too, in cells and meshes of their own, and each method has one cutoff for them and the slab. Atoms count as bonded within 1.22 times the sum of their covalent radii plus 0.1 Å, and hollows of different stacking aren't told apart.", "search": "The learned potential PET-MAD began 18 scans and 40 guesses with the bonds half made, and refined the lowest, which it also tried at 24 other places. Another learned potential climbed from 32 copies of the lowest tops. DFT tried 2 of the lowest paths, and a lower one may exist. Moves between sites and conformers are taken to be faster than the step. One calculator jumped between all these structures, which is the likely cause of any warning on its trajectory's energy.", "known_errors": ["Against 15 barriers of small molecules on Ru, Rh, Ir and NiAl, derived from measurements (three are those of functionals that match molecular beams, one of them RPBE), the mean absolute error was 0.41 eV (46% of the mean size) in rev-vdW-DF2, 0.50 (55%) in r²SCAN+rVV10, 0.35 (39%) in optB88-vdW and 0.16 (18%) in RPBE. On average rev-vdW-DF2 put the 7 from the gas 0.56 eV (77%) too low, the 5 splittings on the surface 0.29 eV (31%) too low and the 3 recombinations 0.28 eV (22%) too high. In rev-vdW-DF2, 29 differences between them of over 0.2 eV (0.87 on average) were 58% off, and 86% had the right sign. So rev-vdW-DF2 missed our pass mark (0.2 eV and 25%, with differences under 50% off and 85% right in sign). RPBE met it. Trends between faces are barely tested. No measured case had a halogen, a precursor or a large ligand, or was on Mo or a silicide.", "In all 26 whole reactions that were checked against tabulated enthalpies (of metal halides, carbonyls and RuO₄), all four methods put the way from the gaseous precursor to the film too far uphill, by a mean 1.6 to 1.9 eV a molecule (47% to 57% of the mean size). Their spread doesn't show this error, and how it's shared among the steps is unknown.", "A random 162 steps were searched again on PET-MAD alone, about three times as hard and from another seed. In rev-vdW-DF2 its top was over 0.1 eV lower (about 14% of a typical barrier) in 24, and that much higher in 11. Only 10 of the lower ones were converged saddles that lead to the products, and those were at most 0.5 eV lower.", "As a test of the program alone, VASP made r²SCAN+rVV10 single points on the same structures for 1099 steps of smaller fragments without spin. Its barriers differed from our DFT code's by a mean 0.004 eV (0.6% of their mean size), and by at most 0.03."], "outcome": "On the lowest proposed path DFT couldn't converge this step's saddle, so the barrier is only an estimate, which may be too high or too low. The top is no stationary point: DFT relaxed it with its reacting coordinates held where PET-MAD's path was highest, and with springs on any other bond within the adsorbate that was about to part. ", "reaction_energy_eV": {"rev-vdW-DF2": -2.57, "r²SCAN+rVV10": -2.86, "optB88-vdW": -2.43, "RPBE": -2.07, "range": "0.79 eV, 32% of their mean size (0.43 eV without RPBE)", "signs": "agree"}, "in_rev-vdW-DF2": {"apart": {"CoH(PF3)4*": "no bond to the slab", "CoH(PF3)3*": "Co to 2 Co and 1 Si; P to 1 Co; H to 1 Co", "PF3*": "P to 1 Co"}, "at_the_top": {"bonds_to_the_slab_Å": {"Co1–Co(s)": [2.75], "P3–Si(s)": [2.48], "F5–Co(s)": [2.12], "H18–Co(s)": [1.58]}, "own_bonds_Å": {"Co1–P3": 2.73, "F2–P3": 1.59, "P3–F4": 1.59, "P3–F5": 1.75, "Co1–P7": 2.08, "F6–P7": 1.59, "P7–F8": 1.58, "P7–F9": 1.58, "Co1–P11": 2.08, "F10–P11": 1.59, "P11–F12": 1.58, "P11–F13": 1.59, "Co1–P15": 2.07, "F14–P15": 1.63, "P15–F16": 1.6, "P15–F17": 1.58, "Co1–H18": 1.65}, "bader_charge_e": -0.86, "bader_charges_e": {"Co1": 0.09, "F2": -0.78, "P3": 1.99, "F4": -0.8, "F5": -0.76, "F6": -0.8, "P7": 2.34, "F8": -0.79, "F9": -0.79, "F10": -0.81, "P11": 2.27, "F12": -0.79, "F13": -0.8, "F14": -0.81, "P15": 2.21, "F16": -0.81, "F17": -0.79}, "work_function_eV": {"clean": 4.79, "with_it": 5.51}, "d_band_centre_of_the_bonded_atoms_when_clean_eV": -1.05, "largest_move_of_a_slab_atom_Å": 0.07, "structure_Å": "Co1 0.00 0.00 2.62; F2 -2.13 2.19 3.89; P3 -1.56 2.24 2.40; F4 -0.37 3.29 2.58; F5 -2.66 3.55 2.09; F6 2.12 2.22 3.38; P7 1.10 1.16 3.96; F8 0.43 2.09 5.05; F9 2.12 0.44 4.94; F10 0.60 -3.19 2.64; P11 1.01 -1.74 3.16; F12 0.89 -2.10 4.70; F13 2.59 -1.91 3.06; F14 -2.31 -2.23 2.35; P15 -1.85 -0.82 3.03; F16 -3.26 -0.11 2.80; F17 -2.14 -1.30 4.51; H18 0.53 1.09 1.50; Co(s) 0.41 0.66 -0.02; Si(s) -1.72 1.66 0.00; Co(s) -2.79 3.82 -0.01"}}, "notes": ["CoH(PF3)4* is taken as it lands from the gas, with no full bond from its Co to the slab. A form with one may be much lower, and may be the one in which it lands on another face.", "Whatever has over nine atoms other than H is in a wider cell than the rest. Each energy is taken against its own cell's clean slab.", "In RPBE the reactant lies above the free molecule at this structure, so that method's rates here mean little."], "doubts": ["Some of these results are doubtful; see the notes after them."], "notes_on_the_results": {"doubts": ["CoH(PF3)3* has a moment, but r²SCAN+rVV10 would make the whole slab a magnet. So that method ran without spin, and its energy includes rev-vdW-DF2's change with spin, of -0.00 eV."]}, "run_times": ["a search for a fragment's poses with the learned potential PET-MAD (146 atoms): 1,573 s on 16 vCPUs (AMD EPYC).", "a search for a step's saddles with the learned potential PET-MAD (146 atoms): 3,030 s on 16 vCPUs (AMD EPYC).", "rev-vdW-DF2 search for a saddle and its ends in our DFT code, with the learned potential PET-MAD choosing the steps (146 atoms): 5,093 s on 16 vCPUs (AMD EPYC).", "rev-vdW-DF2 relaxation of a slab in our DFT code (128 atoms): 64 s on 16 vCPUs (AMD EPYC).", "rev-vdW-DF2 single point on a slab in our DFT code, with a search for lower electronic states, 3 runs (128 to 146 atoms): 39 to 1,668 s each on 16 vCPUs (AMD EPYC).", "r²SCAN+rVV10 single point on a slab in our DFT code, with a search for lower electronic states, 2 runs (128 to 146 atoms): 226 to 556 s each on 16 vCPUs (AMD EPYC, Intel Xeon).", "optB88-vdW single point on a slab in our DFT code, with a search for lower electronic states, 2 runs (128 to 146 atoms): 64 to 78 s each on 16 vCPUs (AMD EPYC).", "RPBE single point on a slab in our DFT code, with a search for lower electronic states, 2 runs (128 to 146 atoms): 42 to 74 s each on 16 vCPUs (AMD EPYC, Intel Xeon).", "searches for saddles and their ends with a learned potential, and not DFT (146 atoms): 40 s on one shared H100.", "rev-vdW-DF2 force constants of an adsorbate by finite differences in our DFT code, 3 runs (146 atoms): 1,076 to 1,213 s each on 16 vCPUs (AMD EPYC)."]}